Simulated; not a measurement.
{"formula": "Sc4IrAu2", "space_group": "R-3m", "property": "electric field gradients and quadrupole couplings", "method": {"name": "r²SCAN", "program": "dft", "known_error": "These runs use's own PAW data, which differ from the ground state's."}, "notes": ["The gradients are for atoms at rest. Vzz is the tensor's principal value of largest size. A coupling is the size of eQVzz/h, for the isotope's tabulated quadrupole moment Q (Stone, IAEA, INDC(NDS)-0833, 2021). A site's number counts its element's sites in the structure's order.", "Spin–orbit coupling is left out, which can move the gradients at and beside Ir and Au. In our tests it moved some heavy elements' by next to nothing, and Bi's in Bi₂Se₃ by over half."], "caution": "Some of these results are doubtful; see the notes after them.", "structure": {"cell": {"a": 4.656, "c": 22.795}, "sites": [["Sc", "6c", 0, 0, 0.124], ["Sc", "6c", 0, 0, 0.3742], ["Ir", "3a", 0, 0, 0], ["Au", "6c", 0, 0, 0.2491]], "relaxed_in": "r²SCAN", "starting_structure": "a calculated one from the Alexandria database"}, "values": {"sites": {"Sc1": {"Vzz_1e21_V_per_m2": -3.68, "asymmetry": 0.0, "isotope": "45Sc", "quadrupole_coupling_size_MHz": 19.6, "highest_NQR_line_MHz": 4.19}, "Sc2": {"Vzz_1e21_V_per_m2": 4.0, "asymmetry": 0.0, "isotope": "45Sc", "quadrupole_coupling_size_MHz": 21.3, "highest_NQR_line_MHz": 4.55}, "Ir": {"Vzz_1e21_V_per_m2": 2.53, "asymmetry": 0.0, "isotope": "191Ir", "quadrupole_coupling_size_MHz": 49.9, "highest_NQR_line_MHz": 24.9}, "Au": {"Vzz_1e21_V_per_m2": -1.39, "asymmetry": 0.0, "Vzz_axis": "along c (towards a neighbouring Sc)", "isotope": "197Au", "quadrupole_coupling_size_MHz": 18.3, "highest_NQR_line_MHz": 9.17}}}, "ground_state": {"method": "r²SCAN", "program": "dft", "energy_above_hull_meV_per_atom": 90, "magnetic_order": "none"}, "notes_on_the_results": {"notes": ["By Löwdin's projections in the DFT code, Au's d orbitals hold 9.54 electrons, and dxy + dx²−y² − (dxz + dyz)/2 − dz² is 0.00, with z along the axis of Vzz. These counts move charge from anions to cations, so they compare only between sites with like neighbours, and to about 0.03 electron. A positive imbalance makes Vzz more positive, but uneven p orbitals, which aren't counted, often outweigh it.", "The gradient at Au is less sure than the known error says. Those of linear gold(I) were 11 to 38% too small, and those of square-planar gold(III) up to 1.9 mm/s off, most of all where the measured one is near zero.", "The gradient at Ir is less sure than the known error says.", "At Sc1, Sc2 and Ir, a coarser mesh of k-points may change the gradient by up to a quarter, or by 0.04 × 10²¹ V/m² where it is small."]}, "run_times": {"this_property": ["r²SCAN single point with electric field gradients (7 atoms, 2,916 k-points): 86 s on 4 vCPUs (Intel Xeon).", "r²SCAN single point with electric field gradients on a coarser k-mesh as a check (7 atoms, 1,372 k-points): 40 s on 4 vCPUs (Intel Xeon).", "r²SCAN single point (7 atoms, 784 k-points): 30 s on 4 vCPUs (Intel Xeon).", "Together these used 10 vCPU-minutes."]}}